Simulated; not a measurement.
{"formula": "NaNd3GeS7", "space_group": "P6_3", "property": "surface energy and band edges", "of": {"face": "(1 0 -1 1)", "terminations": ["NaNdS3, with Nd at 0.19 Å beneath it as cut", "S, with NdS at 0.11 Å beneath it as cut"]}, "method": {"name": "r²SCAN on a slab", "program": "our DFT code"}, "notes": ["The cut breaks 14.6 Nd–S (2.88 to 3.19 Å), 2.7 Na–S (2.74 to 2.75 Å) and 0.9 Ge–S (2.23 Å) bonds per nm², for the two new faces together.", "The slab's two sides differ, so its energy and stress are their means, and any pair of numbers is in the order of the terminations.", "The slab is bare and stoichiometric. A learned potential (PET-OMat) chose its cut.", "The remaining notes are on the crystal's structure and ground state.", "Nd is calculated as trivalent, with its 4f electrons held in the core, so their moment and levels are left out. Its PAW file is pslibrary's, regenerated with an added f projector that was set by agreement with VASP.", "The gap in r²SCAN is usually too narrow, but the 4f levels that are left out, above all Pr's and Tb's, can really lie inside a wide gap, and make the real one narrower still."], "caution": "Some of these results are doubtful; see the notes after them.", "values": {"mean_surface_energy_J_per_m2": null, "ionisation_energy_eV": null, "electron_affinity_eV": null}, "structure": {"cell": {"a": 10.282, "c": 5.846}, "sites": [["Na", "2a", 0, 0, 0], ["Nd", "6c", 0.127, 0.3603, 0.2702], ["Ge", "2b", "1/3", "2/3", 0.8542], ["S", "2b", "1/3", "2/3", 0.4806], ["S", "6c", 0.0915, 0.2576, 0.7482], ["S", "6c", 0.1075, 0.5874, 0.0082]], "relaxed_in": "r²SCAN", "starting_structure": "a calculated one from the Materials Project", "slab": {"atoms": 120, "thickness_A": 24.4, "surface_cell": {"a": 10.28, "b": 11.83, "gamma": 64.2}}}, "ground_state": {"method": "r²SCAN", "program": "our DFT code", "energy_above_hull_meV_per_atom": 3, "magnetic_order_without_4f_moments": "none"}, "notes_on_the_results": {"notes": ["As cut, the slab has an electric field inside, from a polar cut or from charge that passes between its sides, and it wasn't relaxed. Another termination of this face needn't have one. Such a field tilts a slab's levels, and makes its energy depend on its thickness. So its figures are unreliable, and none is given as a value."], "on_the_method": {"known_error": "None applies, since it gives no value."}}, "run_times": {"this_property": ["The learned potential PET-OMat, first guess at the structure, which DFT may not use (24 atoms): 9 s on 4 vCPUs (AMD EPYC).", "The learned potential PET-OMat, screening and relaxations of candidate slabs, 4 runs (at most 128 atoms): from 78 s (1 face) to 7.2 min (13 faces) on 16 vCPUs (AMD EPYC), summing to 13 min.", "Our DFT code, r²SCAN relaxation in a fixed cell, 10 runs (cell with vacuum): from 25 s (48 atoms, 4 k-points, 6 steps) to 99 s (72 atoms, 9 k-points, 8 steps) on 16 vCPUs (AMD EPYC), summing to 8.1 min.", "Our DFT code, r²SCAN single point, 23 runs: from 14 s (48 atoms, 6 k-points, cell with vacuum) to 13 min (120 atoms, 30 k-points, cell with vacuum) on 16 vCPUs (AMD EPYC), summing to 45 min.", "Our DFT code, r²SCAN single point, 7 runs: from 15 s (24 atoms, 20 k-points) to 42 s (48 atoms, 4 k-points, cell with vacuum) on 4 vCPUs (AMD EPYC), summing to 3.5 min.", "Our DFT code, r²SCAN single point with band energies, 5 runs (72 atoms, cell with vacuum): from 55 s (9 k-points, bands at 6 k-points) to 2.6 min (8 k-points, bands at 18 k-points) on 16 vCPUs (AMD EPYC), summing to 9.0 min.", "Our DFT code, r²SCAN single point with band energies, 2 runs (24 atoms, bands at 1 k-point): 15 s (16 k-points) and 25 s (36 k-points) on 4 vCPUs (AMD EPYC).", "Our DFT code, HSE06 single point with band energies (24 atoms, 36 k-points, bands at 3 k-points): 3.6 min on 32 vCPUs (AMD EPYC).", "Our DFT code, HSE06 single point, 5 runs (48 atoms, cell with vacuum): from 12 min (3 k-points) to 35 min (6 k-points) on 16 vCPUs (AMD EPYC), summing to 99 min.", "Together these used 49 vCPU-hours.", "These runs were for 8 cuts of its faces together."]}}